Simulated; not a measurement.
{"molecule": "AlPhCl", "what": "The cross section and rate for the ionisation of chloro(phenyl)aluminium by electrons, with its polarisability, in the gas", "formula": "C6H5AlCl", "ligands": {"Ph": "phenyl"}, "about": "Each species is calculated as one molecule in vacuum, in its lowest form found. Molecules are chosen to fill series, and some have never been made.", "series": ["The ions of MPhCl, in the gas", "The ions of AlClX, in the gas", "The ions of AlPhX, in the gas"], "method": {"structure": "The lowest form found of the neutral, a doublet, from starts that the learned potential OrbMol-v2 proposed. It was relaxed in ωB97X-D3(BJ), in PySCF.", "cross_section": "The binary-encounter-Bethe (BEB) model of Kim and Rudd (Phys. Rev. A 50, 3954), a formula with no fitted constant, on the binding and kinetic energies of Hartree–Fock orbitals from PySCF 2.15.1. Those are in def2-TZVP. The level with the largest share (96%) of the orbital that ωB97X-D3(BJ)'s ion lacks is moved to ωB97M-V's vertical ionisation energy, as is any that lies above that, and the others keep Hartree–Fock's energies, which are often too deep. The rates depend strongly on those levels, so they're rougher than the peak. It's the total over all the ions that a collision gives, but leaves out excitation followed by autoionisation. Orbitals of like energies are listed together. Atoms beyond Ne have that basis uncontracted, and SBKJC core potentials, after Huo and Kim (Chem. Phys. Lett. 319, 576). Ionisation from those cores is left out.", "on_G₀W₀'s_levels": "The same sum, on ωB97X-D3(BJ)'s orbitals in that basis, with their binding energies from PySCF's G₀W₀ (density-fitted, by analytic continuation), and with no level moved. Each estimates a band of the photoelectron spectrum, without spin–orbit coupling, though beyond about 20 eV a real band often breaks up into satellites. Levels that DFT puts deeper than 40 eV only keep DFT's energies, and are marked so. A level's make-up is Löwdin's, in the free atoms' orbitals. Each spin has levels of its own, which only roughly stand for the ion's multiplets.", "dipole_and_polarisability": "ωB97M-V without its VV10 term, in PySCF, with all electrons in x2c-TZVPPall and diffuse functions. The polarisability is the electronic part alone, from the dipole in small static fields."}, "checks_against_measurements": ["On 13 measured peak cross sections of main-group molecules (etchants, CO2 and halides of Si, Ga, Ge and Sn), BEB on Hartree–Fock's levels is off by a mean of 1.54 Å² (20.6%), and it misses the limits that were set beforehand (20% in values, 50% in their differences, and 85% of those with the right sign). Its mean signed error is -9.8%, and its largest is 3.71 Å². Its differences between related molecules are 38% off, and 10 of the 11 that are clearly not zero have the right sign. On those 13, BEB on G₀W₀'s levels is off by 22.7%, and misses the limits too. On 7 more (alcohols, oxides of nitrogen and C2H2), which are too few to judge, the two are off by 12.5% and 20.6%, or 16.1% and 19.5% with a rough value for SiMe4.", "The rates, and the cross sections away from the peak, aren't checked.", "On 240 measured photoelectron bands up to 20 eV, of 50 small closed-shell molecules with no metal (matched in order), G₀W₀ is off by a mean of 0.24 eV (1.6%) and at most 1.0 eV, which passes the limit of 3% that was set beforehand. On 58 measured first bands of closed shells, many with heavy atoms, G₀W₀ is off by a mean of 0.15 eV (1.3%) and at most 0.5 eV, which passes the limit of 3% that was set beforehand. Radicals' aren't checked.", "On 16 measured polarisabilities (of hydrides, halides, three metallocenes and OsO4), ωB97M-V is off by a mean of 0.31 Å³ (3.6%), which passes the limit of 6% that was set beforehand, as do its trends. It had no case like this one, so this counts as unchecked."], "vertical_ionisation_energy_eV": {"ωB97M-V": 7.58, "PBE0-D3(BJ)": 7.74, "r²SCAN-D4": 7.73, "B2GP-PLYP-D3(BJ)": 7.66, "CCSD(T)": 7.7}, "Hartree–Fock_orbitals_[binding_eV,kinetic_eV,electrons]": [[8.7, 15.5, 1, "moved to the ionisation energy"], [9.7, 28.3, 4], [11.5, 31.5, 1], [12.3, 30.8, 1], [12.5, 22.8, 4], [13.4, 37.2, 2], [13.8, 23.8, 2], [14.3, 25.9, 1], [14.6, 27.1, 1], [15.4, 28.5, 1], [15.8, 25.6, 1], [16.0, 32.1, 2], [16.9, 39.2, 2], [17.1, 33.4, 2], [19.1, 25.3, 2], [22.2, 38.7, 4], [27.6, 42.1, 4], [29.1, 14.3, 2], [31.2, 39.0, 2], [305.7, 435.9, 12]], "BEB_cross_section_Å²": {"8 eV": 0.0795, "10 eV": 0.549, "12 eV": 1.53, "15 eV": 3.66, "20 eV": 7.74, "30 eV": 13.4, "50 eV": 17.8, "70 eV": 18.5, "100 eV": 17.8, "200 eV": 13.8, "500 eV": 7.93, "1000 eV": 4.78}, "its_peak": {"eV": 69, "Å²": 18.5}, "BEB_rate_coefficient_for_Maxwellian_electrons_m³_per_s": {"kT = 2 eV": {"value": 8.6e-16, "with_the_methods'_highest_and_lowest_ionisation_energies": [8.1e-16, 8.6e-16]}, "kT = 3 eV": {"value": 5.4e-15, "with_the_methods'_highest_and_lowest_ionisation_energies": [5.3e-15, 5.4e-15]}, "kT = 5 eV": {"value": 3e-14, "with_the_methods'_highest_and_lowest_ionisation_energies": [2.9e-14, 3e-14]}, "kT = 10 eV": {"value": 1.4e-13, "with_the_methods'_highest_and_lowest_ionisation_energies": [1.4e-13, 1.4e-13]}}, "on_G₀W₀'s_levels": {"G₀W₀_levels_[binding_eV,kinetic_eV,electrons,make-up]": [[8.1, 17.0, 1, "38% Al 3p, 33% Al 3s"], [9.4, 29.4, 4, "97% C 2p"], [10.7, 32.4, 1, "58% C 2p"], [11.2, 31.8, 1, "53% C 2p, 22% Cl 3p"], [11.9, 22.7, 4, "90% Cl 3p"], [12.3, 37.8, 2, "68% C 2p, 29% H 1s"], [12.7, 24.8, 2, "94% C 2p"], [13.5, 28.6, 2, "43% Cl 3p, 34% C 2p"], [14.2, 26.5, 1, "48% C 2p, 24% Cl 3p"], [14.5, 24.8, 1, "44% C 2p, 27% Cl 3p"], [14.6, 33.0, 2, "71% C 2p, 25% H 1s"], [15.1, 39.4, 2, "95% C 2p"], [15.6, 34.4, 2, "39% C 2p, 37% H 1s"], [17.3, 25.4, 2, "62% C 2p, 25% H 1s"], [19.6, 39.4, 4, "52% C 2p, 30% C 2s"], [23.5, 42.9, 4, "60% C 2s, 28% C 2p"], [24.6, 14.4, 2, "85% Cl 3s"], [26.4, 39.6, 2, "71% C 2s"], [279.9, 435.4, 12, "99% C 1s", "DFT's"]], "BEB_cross_section_Å²": {"10 eV": 0.482, "12 eV": 1.57, "15 eV": 4.28, "20 eV": 9.04, "30 eV": 15.5, "50 eV": 20.2, "70 eV": 20.8, "100 eV": 19.8, "200 eV": 15.2, "500 eV": 8.71, "1000 eV": 5.23}, "its_peak": {"eV": 66, "Å²": 20.8}, "BEB_rate_coefficient_for_Maxwellian_electrons_m³_per_s": {"kT = 2 eV": 8.6e-16, "kT = 3 eV": 6e-15, "kT = 5 eV": 3.4e-14, "kT = 10 eV": 1.6e-13}, "agreement": "Its first level, at 8.12 eV, is 7% above ωB97M-V's vertical ionisation energy. Its peak is 12% above that on Hartree–Fock's levels, and its rate at kT = 3 eV is 10% above theirs."}, "in_ωB97M-V": {"dipole_moment_D": 2.25, "mean_polarisability_Å³": 17.9}, "atoms_in_ωB97X-D3(BJ)_Å": "Al 0.000 0.000 0.000; C 1.367 2.585 0.102; C 1.467 3.971 0.236; C 0.320 4.735 0.463; C -0.928 4.113 0.555; C -1.023 2.727 0.422; C 0.119 1.939 0.193; H 2.273 1.997 -0.077; H 2.444 4.459 0.162; H 0.398 5.821 0.566; H -1.827 4.711 0.731; H -2.009 2.253 0.498; Cl 1.836 -0.986 -0.375", "run_times": ["ωB97X-D3(BJ) relaxations of a neutral species, with its vibrations, and its single points in four functionals and with spin–orbit coupling, and its ions at that structure, its Hartree–Fock orbitals and its dipole in small fields, in PySCF (13 atoms): 493 s on 8 vCPUs (Intel Xeon).", "ωB97X-D3(BJ) single points of a neutral and its cation, with the neutral's Hartree–Fock orbitals and G0W0 levels, in PySCF (13 atoms): 149 s on 8 vCPUs (Intel Xeon)."]}